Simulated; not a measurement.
{"property": "binding of a point defect to a dislocation", "host": "Si", "host_structure": "diamond-cubic", "dislocation": "perfect 60° dislocation", "burgers_vector": "1/2⟨110⟩, 3.85 Å long", "line": "⟨110⟩", "glide_plane": "{111}", "form": "glide set, with a 5/7 ring and its core atoms paired along the line (rings as seen along the line)", "defect": "interstitial W", "series": ["Interstitials at the perfect 60° dislocation (glide set) in Si, by defect", "Interstitial W at the dislocations of Si, by dislocation", "Interstitial W at the perfect 60° dislocation (glide set) in diamond-cubic elements, by host"], "definition": "The defect's energy in the perfect crystal less that at its best place found at the core, each over the same cell without it, so that a positive value means attraction. The defect is defined by the atoms added and removed, and may take any shape. The main value has the Fermi level at the middle of each method's own gap, and on each side the charge that HSE06 makes stable there, among those found. The cores' own bands keep their filling.", "cell": "A periodic cell of 576 atoms, 15.4 Å long along the line, has two straight dislocations of opposite sign. Each lies 18 Å from the nearest other, and the cell was strained to cancel its mean stress, except along the line. They were begun undissociated, and the cell is too small for widely split partials. One dislocation takes the defect.", "method": "Plane-wave PAW DFT in our DFT code, at 0 K, with no vibrations or spin–orbit coupling. Every run has a cutoff of 330 eV (the middle of its fade, and below the program's default for many elements) and Gaussian smearing of 0.01 eV. r²SCAN relaxed the structures, at its own lattice. The values in HSE06 and a dielectric-dependent r²SCAN hybrid (8.5% exact exchange, which is 1/ε∞ in r²SCAN) are single points on those. Each supercell's energy follows our DFT code's search for lower electronic states, magnetic ones included. The reference is a perfect supercell of 576 atoms with the same length along the line. Forces are under 0.02 eV/Å, at the k-point (¼, ¼, ¼). Charged cells have Kumagai and Oba's correction, with r²SCAN's static permittivity (a mean of 11.7), and the two cells are aligned by the potential at the atoms farthest from the cores. A charge counts only where our own test finds its carriers bound to the defect, and not spread through the cell or along a core. A carrier that only a hybrid's own relaxation would trap is missed.", "search": "At the core the learned potential PET-MAD made 96 relaxations, from unlike hollows and other places and from random leaps. At each charge of the main search another learned potential relaxed 76 starts. In 88 more in all, the interstitial had changed places with a near atom. DFT relaxed 9 structures: the lowest of those, and at other charges its own lowest. The perfect crystal was searched likewise, with 3 in DFT.", "known_errors": "This kind of calculation missed its small check against measurements. In Si, r²SCAN binds neutral O 44% and neutral B 90% more strongly than measured, and neutral Au 53% more weakly, though measurements average over sites. A weaker check of sites, mostly against images of nitride alloys, passed with 9 of 10: in eight cases in GaN, AlN and diamond (four from one experiment) r²SCAN puts the solute on the observed side of the core, as its size alone would, and in GaN it picks the dislocation that gathers more Al, but not the one that gathers more Mg. Binding energies in other hosts, and the charge levels, are unchecked. In 15 repeats, a cell with 1.8 times the atoms changed r²SCAN's binding by 0.025 eV (3%) on average, and by up to 0.08 eV (20%) for a charged dopant in GaAs. In 5, a longer line changed it by 0.016 eV (1%) on average. In 29 random cases, two searches from different seeds, one twice as wide and neither with exchanges of atoms, gave main values within 0.05 eV in 25. For a vacancy and an interstitial in SiC they differed by 0.6 and 0.7 eV (19 and 66%). In 6 cases the energy at some charge differed by over 0.1 eV, so the other charges and the levels are less sure. On 67 bindings in 14 semiconductors, r²SCAN in VASP differed by 0.024 eV (2%) on average, and at most by 0.18 eV (43%), for Cu in InP. That leaves out five in which VASP ended in another spin state, and those in which it gave no value. In 58 tests of r²SCAN, PBEsol and RPBE on small cells, these settings gave forces within 0.5% of those at 600 eV with the default cores.", "doubts": ["Some of these results are doubtful; see the notes after them."], "charge": {"at_the_core": 0, "in_the_perfect_crystal": 0}, "binding_energy_eV": {"r²SCAN": 0.54, "HSE06": 0.65, "dielectric-dependent r²SCAN hybrid": 0.58}, "agreement": "All find attraction. They span 0.11 eV, or 19% of their mean size.", "by_charge": {"+2": {"r²SCAN at the core": "leaves holes in a band", "r²SCAN in the perfect crystal": "10 Si at 2.44–2.82 Å, 0.0 μB, and metastable, as freeing carriers to a band gains 0.16 eV"}, "+1": {"r²SCAN at the core": "10 Si at 2.35–2.90 Å, 1.0 μB", "r²SCAN in the perfect crystal": "10 Si at 2.44–2.79 Å, 1.0 μB", "binding_eV": {"r²SCAN": 0.61, "HSE06": 0.61}}, "0": {"r²SCAN at the core": "9 Si at 2.40–2.96 Å, 0.0 μB", "r²SCAN in the perfect crystal": "10 Si at 2.44–2.75 Å, 0.0 μB", "binding_eV": {"r²SCAN": 0.54, "HSE06": 0.65}}}, "charge_levels": {"about": "Transitions between the charges that count, in eV above the perfect crystal's valence edge, so with no shallow, hydrogen-like ones. HSE06 has only the charges that r²SCAN makes stable in or near its gap, at the core or in the crystal. The core's are given only within the window in which the clean core stays neutral, as judged by the clean array's bands and by opening a bond to trap two carriers.", "r²SCAN": {"crystal's_gap": 0.77, "in_the_perfect_crystal": {"+1/0": 0.12}, "window": [0.21, 0.34], "at_the_core": "none found", "binding_eV_with_the_Fermi_level_at_the_window's_ends": [0.54, 0.54]}, "HSE06": {"crystal's_gap": 1.15, "in_the_perfect_crystal": {"+1/0": 0.37}, "window": [0.23, 0.73], "at_the_core": {"+1/0": 0.34}, "binding_eV_with_the_Fermi_level_at_the_window's_ends": [0.61, 0.65]}}, "by_place": {"about": "r²SCAN's binding at each unlike place that it relaxed, with the charge +1 there and in the perfect crystal. It leaves out 2 where the defect didn't hold that charge or the other dislocation changed, which may be lower.", "columns": ["x from the core's middle (Å)", "y", "the clean site's volume (% over the crystal's)", "nearest atoms", "binding (eV)"], "rows": [[3.9, 0.8, -0.6, "10 Si at 2.35–2.90 Å", 0.61], [4.0, 1.1, -3.1, "9 Si at 2.43–2.86 Å", 0.48], [-4.4, -1.6, 1.8, "10 Si at 2.40–2.98 Å", 0.15]]}, "structures_in_r²SCAN": {"about": "Of the main states. Atoms are given in Å from the guest, with z along the line, and at the core y normal to {111}. The crystal's nearest neighbours are 2.36 Å apart. An interstitial's clean site is the six nearest atoms of the clean cell. A Löwdin charge depends on its basis, and suits only a comparison of the two places.", "clean_core": {"period_ang": 7.7, "in_7.70_ang_of_line": {"rings_of_3_4_5_or_7_atoms": {"5": 5, "7": 6}, "atoms_without_their_four_usual_neighbours": {}}, "shortest_and_longest_bonds_ang": {"Si–Si": [2.28, 2.54]}, "least_and_greatest_bond_angle_deg": [91, 138]}, "at_the_core": {"ang_from_the_core's_middle": 5.0, "side": "away from the extra half-plane (stretched)", "clean_site's_Voronoi_volume_percent_over_the_crystal's": 2.0, "electron's_potential_energy_at_the_clean_site_over_the_far_atoms'_eV": -0.13, "nearest_atoms": "9 Si at 2.40–2.96 Å", "host_atoms_that_moved_over_0.3_bonds": 0, "Lowdin_charge_e": 0.18, "moment_added_to_the_cell_muB": 0.0, "atoms": ["W 0.00 0.00 0.00", "Si 1.04 -0.91 -1.96", "Si 1.17 -0.89 1.90", "Si 0.50 2.35 0.04", "Si -2.27 1.18 -0.11", "Si -1.66 -1.55 1.54", "Si 2.15 -1.79 -0.05", "Si 1.52 1.43 -1.89", "Si 1.54 1.43 1.96", "Si -1.65 -1.63 -1.85", "Si -3.17 -0.96 -0.15", "Si -2.76 2.41 1.84"]}, "in_the_perfect_crystal": {"nearest_atoms": "10 Si at 2.44–2.75 Å", "host_atoms_that_moved_over_0.3_bonds": 0, "Lowdin_charge_e": 0.04, "moment_added_to_the_cell_muB": 0.0, "relaxation_volume_from_the_cell's_pressure_ang3": 2.5, "atoms": ["W 0.00 0.00 0.00", "Si 1.15 -0.81 1.99", "Si -2.30 -0.81 0.00", "Si 0.00 2.44 0.00", "Si 1.15 -0.81 -1.99", "Si 2.24 -1.59 0.00", "Si -1.12 -1.59 1.94", "Si -2.24 1.59 0.00", "Si 1.12 1.59 1.94", "Si -1.12 -1.59 -1.94", "Si 1.12 1.59 -1.94"]}}, "notes_on_the_results": {"doubts": ["In r²SCAN the clean cell would itself take up charge at that Fermi level, so the neutral line isn't the true reference there."]}, "run_times": ["r²SCAN relaxation of the host alone in the dipole's cell, with a search for lower electronic states, in our DFT code (576 atoms): 521 s on 32 vCPUs (Intel Xeon).", "a search of a defect's sites and shapes, with the learned potential PET-MAD, 2 runs (576 atoms): 230 to 453 s each on 16 vCPUs (AMD EPYC, Intel Xeon).", "r²SCAN relaxation of the defect in the dipole's cell, with a search for lower electronic states, in our DFT code, 9 runs (577 atoms): 48 to 124 s each on one H100.", "relaxations with a learned potential, and not DFT, 13 runs (577 atoms): 4 to 22 s each on one shared H100.", "HSE06 single point of the defect in the dipole's cell, with a search for lower electronic states, in our DFT code, 2 runs (577 atoms): 58 to 82 s each on one H100.", "HSE06 single point of the host alone in the dipole's cell, with a search for lower electronic states, in our DFT code (576 atoms): 46 s on one H200.", "r²SCAN relaxation of carriers that the clean core traps, in the dipole's cell, with a search for lower electronic states, in our DFT code, 2 runs (576 atoms): 480 to 506 s each on 32 vCPUs (AMD EPYC).", "dielectric-dependent r²SCAN hybrid single point of the defect in the dipole's cell, with a search for lower electronic states, in our DFT code (577 atoms): 76 s on one H100.", "dielectric-dependent r²SCAN hybrid single point of the host alone in the dipole's cell, with a search for lower electronic states, in our DFT code (576 atoms): 60 s on one H200.", "r²SCAN relaxation of the host alone in the perfect supercell, with a search for lower electronic states, in our DFT code (576 atoms): 321 s on 32 vCPUs (AMD EPYC).", "r²SCAN relaxation of the defect in the perfect supercell, with a search for lower electronic states, in our DFT code, 3 runs (577 atoms): 751 to 1,953 s each on 32 vCPUs (AMD EPYC).", "HSE06 single point of the defect in the perfect supercell, with a search for lower electronic states, in our DFT code, 2 runs (577 atoms): 79 to 451 s each on one H200.", "HSE06 single point of the host alone in the perfect supercell, with a search for lower electronic states, in our DFT code (576 atoms): 47 s on one H100.", "HSE06 single point of the defect in the perfect supercell, with a search for lower electronic states, in our DFT code (577 atoms): 56 s on one H100.", "dielectric-dependent r²SCAN hybrid single point of the defect in the perfect supercell, with a search for lower electronic states, in our DFT code (577 atoms): 71 s on one H200.", "dielectric-dependent r²SCAN hybrid single point of the host alone in the perfect supercell, with a search for lower electronic states, in our DFT code (576 atoms): 56 s on one H200."]}